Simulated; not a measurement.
{"formula": "Ca3Y2UAs6", "space_group": "C2/m", "property": "refractive index and optical absorption", "method": {"name": "r²SCAN+rVV10 by independent particles, moved to HSE06's gap, without excitons, local fields, phonons or spin–orbit coupling", "program": "dft", "known_error": "In our tests on 54 crystals with direct gaps over 1.2 eV, it missed the refractive index measured below the gap by 3% on average, while Abbe numbers were about a quarter too high, and absorption near the edge was often only half the measured."}, "notes": ["The onsets share the error of HSE06's gap. In our three tests on gaps that end in an empty f level, HSE06 without spin–orbit coupling lay 0 to 1.1 eV above the measured optical gap.", "Coordinates of k are in the reciprocal axes of the conventional cell.", "The remaining notes are on the crystal's structure and ground state.", "With spin–orbit coupling a gap in r²SCAN+rVV10 is usually too narrow, so it needn't be nearer the real one than the gap without."], "caution": "Some of these results are doubtful; see the notes after them.", "structure": {"cell": {"a": 7.149, "b": 12.373, "c": 7.213, "beta": 109.28}, "sites": [["Ca", "2a", 0, 0, 0], ["Ca", "4g", 0, 0.3298, 0], ["Y", "4h", 0, 0.1662, 0.5], ["U", "2d", 0, 0.5, 0.5], ["As", "4i", 0.2596, 0, 0.731], ["As", "8j", 0.2368, 0.3404, 0.7325]], "relaxed_in": "r²SCAN+rVV10", "starting_structure": "a calculated one from the Alexandria database"}, "values": {"refractive_index_at_long_wavelengths": 3.45, "electronic_permittivity": 11.9, "refractive_index_at_589_nm": 4.86, "refractive_index_at_589_nm_by_polarisation": {"nearly perpendicular to the ab plane": 4.5, "along b": 4.98, "at 7° from a": 5.09}, "birefringence_at_long_wavelengths": 0.221, "birefringence_at_589_nm": 0.585, "abbe_number": null, "onset_of_direct_absorption_at_1_per_μm_eV": 1.36, "onset_above_band_gap_eV": 0.03, "onset_of_direct_absorption_at_10_per_μm_eV": 1.73, "direct_absorption_at_589_nm_per_μm": 29, "efficiency_of_an_ideal_solar_cell_0.5_μm_thick_by_direct_absorption_percent": 32.1}, "ground_state": {"method": "r²SCAN+rVV10", "program": "dft", "energy_above_hull_meV_per_atom": 29, "magnetic_order": "none"}, "notes_on_the_results": {"notes": ["Every transition is moved up by 0.60 eV, which makes the least direct gap 1.36 eV, as in HSE06. The band gap in HSE06 is 1.33 eV, and without phonons nothing is absorbed between the two.", "The transition across r²SCAN+rVV10's least direct gap, at a point near k = (0.4, 0.3, −0.33), is weak: its Kane energy 2|p|²/m is 0.05 eV, as a mean over polarisations. The first transition at that point whose mean Kane energy is 1 eV or more lies 0.89 eV higher.", "The polarisations' onsets lie close together: their spread, from where one reaches 1 per μm to where all do, is 0.08 eV.", "Up to 8 eV, the mean ε₂, smoothed by 0.1 eV, has peaks of 19 at 2.3 eV and 9.4 at 6.3 eV.", "Light of 589 nm lies above the direct gap, so the index there is the real part of a complex one, which we haven't tested and which can change fast with the wavelength. The mean index doesn't rise from 656 nm to 486, where it is 4.28 and 3.38, so it has no Abbe number.", "Sunlight (AM1.5G) offers 35.2 mA/cm² above the band gap of 1.33 eV, of which a film 500 nm thick on a mirror, with no reflection at its front, absorbs 33.8. With only the radiative loss of a perfect absorber with that gap, a film's efficiency would be 32.1%.", "With an empty 5f shell, the real absorption can begin far under HSE06's gap. UO₃'s begins about 1 eV under it (Wei et al., Chem. Sci. 16, 6744, 2025), and uranyl salts absorb from 2.5 eV (Skrodzki et al., Sci. Rep. 8, 11629, 2018), though our HSE06 gives UO₂F₂ a gap of 5.0 eV. If p, d or f levels of uranium form a band edge, spin–orbit coupling mixes them, which can brighten a weak or forbidden transition, though not one that parity forbids. r²SCAN+rVV10 misplaces the f levels of uranium, so the transitions from or to them are unreliable.", "Spin–orbit coupling, which is left out, narrows the least direct gap by 0.12 eV, and may move the onsets by as much. A solar cell's efficiency could be far from this one.", "The remaining notes are on the crystal's structure and ground state.", "At its size, the gap in r²SCAN+rVV10 is typically 20 to 40% too narrow, by our tests, and can be under half the real one."]}, "run_times": {"this_property": ["HSE06 single point with band energies (12 atoms, 63 k-points, bands at 8 k-points): 2.9 min on 16 vCPUs (AMD EPYC).", "r²SCAN+rVV10 single point with independent-particle optics (12 atoms, 96 k-points, 48-point k-mesh for the optics, 171 bands, k·p interpolation between the k-points): 2.5 min on 4 vCPUs (Intel Xeon).", "r²SCAN+rVV10 single point with independent-particle optics (12 atoms, 96 k-points, 1 k-point for the optics, 56 empty bands): 1.7 min on 4 vCPUs (Intel Xeon).", "Together these used 63 vCPU-minutes."]}}